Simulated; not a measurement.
{"formula": "CsPbTmBr6", "space_group": "P312", "property": "orbital make-up of the electronic states", "method": {"name": "r²SCAN+rVV10, with Löwdin's projections of the states", "program": "our DFT code", "known_error": "In our tests on 61 crystals, our DFT code and VASP agreed within 0.05 eV on a centre and 1 point on a share nine times in ten, but another choice of orbitals often changes a share by 10 to 60% of itself, and typically moves a centre by 0.1 eV, or by 0.3 for an early metal's d and 0.7 for a metal's p."}, "notes": ["Our DFT code projects the states on free atoms' orbitals, made orthogonal by Löwdin's method, and our own script averages over energy, so counts and shares are approximate.", "A shell's centre is the mean energy of the middle 80% of its filled states, over all its element's atoms, and its marks are the means around their 10% and 90% points. Its count includes its share of the bonds, so a formally empty shell has one too.", "Energies are from the valence-band top, and states are counted down to −17 eV. A shell may have gaps between its marks, so its centre is a mean and needn't be a level. Weight in a distant band can pull a mark far out, and the centre too.", "The shares of the highest filled and the lowest empty state are means over any states that are degenerate with them. Those within 0.3 eV can differ, since a flatter band nearby can outweigh that state.", "The rest of the states lies in shells that aren't named, such as most elements' outer s, or in no orbital, as between the atoms. Most metals' empty p shells aren't projected on, so their neighbours' counts and shares take in part of that weight.", "The empty d shell of Cs isn't projected on, so the other atoms' shares take in part of that weight.", "The d shell of Tm is wide enough to take in part of the neighbours' states, so its weight in the filled states can be too high.", "These states are calculated without spin–orbit coupling, which would split Br 4p, Cs 5p and Pb 6p.", "The remaining notes are on the crystal's structure and ground state.", "Tm is calculated as trivalent, with its 4f electrons held in the core, so their moment and levels are left out. Its PAW file is pslibrary's, regenerated with an added f projector that was set by agreement with VASP.", "Tm's empty 4f level may really lie below the conduction band, and narrow the gap.", "The gap in r²SCAN+rVV10 is usually too narrow, unless a real 4f level lies inside it.", "With spin–orbit coupling a gap in r²SCAN+rVV10 is usually too narrow, so it needn't be nearer the real one than the gap without.", "The ground state's values with spin–orbit coupling are our DFT code's without it, plus the changes that VASP finds in r²SCAN, since our DFT code can't add it with our PAW files that hold 4f electrons in the core."], "caution": "The crystal's structure or ground state is in some doubt; see the notes after the results.", "values": {"filled_shells": {"Cs 5p": {"electrons_per_atom": 6.0, "centre_eV": -6.71, "lower_mark_eV": -6.8, "upper_mark_eV": -6.6}, "Pb 6s": {"electrons_per_atom": 2.0, "centre_eV": -6.08, "lower_mark_eV": -7.4, "upper_mark_eV": -0.2}, "Pb 6p": {"electrons_per_atom": 1.3, "centre_eV": null, "lower_mark_eV": null, "upper_mark_eV": -1.4}, "Tm 5d": {"electrons_per_atom": 1.7, "centre_eV": null, "lower_mark_eV": null, "upper_mark_eV": -1.2}, "Br 4p": {"electrons_per_atom": 5.5, "centre_eV": -1.47, "lower_mark_eV": -2.6, "upper_mark_eV": -0.6}}, "shares_within_0.3_eV_of_the_valence_band_top_percent": {"Br 4p": 81, "Pb 6s": 16, "Tm 5d": 2, "the rest": 1}, "shares_within_0.3_eV_of_the_conduction_band_bottom_percent": {"Pb 6p": 58, "Tm 5d": 20, "Br 4p": 11, "the rest": 11}, "shares_of_the_highest_filled_state_percent": {"Br 4p": 82, "Pb 6s": 16, "Tm 5d": 1, "the rest": 1}, "shares_of_the_lowest_empty_state_percent": {"Pb 6p": 65, "Tm 5d": 14, "Br 4p": 9, "the rest": 12}}, "structure": {"cell": {"a": 7.576, "c": 7.449}, "sites": [["Cs", "1a", 0, 0, 0], ["Pb", "1d", "1/3", "2/3", 0.5], ["Tm", "1f", "2/3", "1/3", 0.5], ["Br", "6l", 0.3913, 0.0258, 0.7201]], "relaxed_in": "r²SCAN+rVV10", "starting_structure": "a calculated one from the Alexandria database"}, "ground_state": {"method": "r²SCAN+rVV10", "program": "our DFT code", "energy_above_hull_meV_per_atom": 47, "magnetic_order_without_4f_moments": "none"}, "notes_on_the_results": {"notes": ["Part of Pb 6p lies far down, among the s bands, which pull its lower mark down to −13.7 eV, and can pull its centre too, which comes out at −3.56 eV, so neither is given as a value.", "Part of Tm 5d lies far down, among the s bands, which pull its lower mark down to −13.6 eV, and can pull its centre too, which comes out at −3.27 eV, so neither is given as a value.", "The highest energy at which Cs 5p holds most of the states is −6.56 eV, and the next band begins 3.55 eV above that.", "The remaining notes are on the crystal's structure and ground state.", "The ground state's band edges weren't searched for again with spin–orbit coupling, so its gap with that may be too wide."]}, "run_times": {"this_property": ["Our DFT code, r²SCAN+rVV10 single point with density of states (9 atoms, 4×4×4 k-mesh, 648-point k-mesh for the density of states): 27 s on 16 vCPUs (Intel Xeon)."]}}